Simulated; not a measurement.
{"formula": "Mn15O20Br6", "space_group": "Fm-3m", "property": "effective masses", "method": {"name": "r²SCAN+U without spin–orbit coupling or phonons, as the bare bands' conductivity masses, averaged over each edge's carriers at 300 K", "program": "The DFT code and BoltzTraP2 26.3.1"}, "notes": ["The distance to the next band is the least at one k-point, among the states within 0.1 eV of the edge.", "The masses are averaged over magnetic domains.", "The moments are held in their order, which a real crystal may have lost at 300 K. Another order, even of nearly the same energy, can halve or double a heavy mass.", "These masses can depend strongly on the U, and with the same U two codes differed by a quarter in one of our tests. Real carriers in such a crystal may hop as small polarons, which are left out.", "The remaining notes are on the crystal's structure and ground state.", "In our tests on oxides of divalent Mn or Ni, the gap in r²SCAN with a U was mostly too narrow, by up to 1.8 eV.", "r²SCAN+U can choose the wrong magnetic order, or give one to a crystal that really has none."], "caution": "Some of these results are doubtful; see the notes after them.", "values": {"electron_mass_mₑ": 7.5, "electron_density_of_states_mass_mₑ": 6.0, "effective_density_of_conduction_states_at_300_K_per_cm3": 3.7e+20, "distance_to_the_next_conduction_band_of_its_spin_eV": 0.0, "hole_mass_mₑ": 1.2, "hole_density_of_states_mass_mₑ": 1.9, "effective_density_of_valence_states_at_300_K_per_cm3": 6.3e+19, "distance_to_the_next_valence_band_of_its_spin_eV": 0.19}, "structure": {"cell": {"a": 13.07}, "sites": [["Mn", "4a", 0, 0, 0], ["Mn", "8c", 0.25, 0.25, 0.25], ["Mn", "48h", 0, 0.1756, 0.1756], ["O", "32f", 0.1002, 0.1002, 0.1002], ["O", "48g", 0.1003, 0.25, 0.25], ["Br", "24e", 0.3019, 0, 0]], "relaxed_in": "r²SCAN+U (U = 1.7 eV on Mn)", "starting_structure": "a calculated one from the Materials Project"}, "ground_state": {"method": "r²SCAN+U", "program": "dft", "energy_above_hull_meV_per_atom": 0, "magnetic_order": "antiferromagnetic"}, "notes_on_the_results": {"notes": ["The gap of these bands, 0.54 eV, is well under HSE06's, 1.40, but HSE06 can overstate the gaps of such compounds, so either may be the nearer.", "The real crystal may be a metal, without these band edges.", "The magnetic cell is twice as large as the crystal's primitive cell. That folds the bands, so the next band can be the same one, brought from another wavevector.", "The remaining notes are on the crystal's structure and ground state.", "In its magnetic order, a distortion shifts atoms by up to 0.01 Å, which is averaged out in the structure that is given."], "on_the_method": {"known_error": "We have no test on magnets or on bands as narrow as its electrons', whose masses depend strongly on the functional and the U, and whose real carriers often hop as small polarons."}}, "run_times": {"this_property": ["r²SCAN+U single point with band energies, 9 runs (82 atoms, 32 k-points, spin-polarised): from 1.7 min (bands at 15 k-points) to 13 min (bands at 108 k-points) on 16 vCPUs (AMD EPYC), summing to 90 min.", "BoltzTraP2, band interpolation and Boltzmann transport (82 atoms, 20 bands, 175 irreducible k-points): 6 s on 4 vCPUs (AMD EPYC).", "Together these used 24 vCPU-hours."]}}